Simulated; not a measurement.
{"formula": "Pd5AuSe8", "space_group": "F-43m", "property": "relaxed structure and formation energy", "method": {"name": "r²SCAN", "program": "dft", "known_error": "On compounds other than oxides and halides in our tests, it missed measured formation enthalpies by 0.06 eV per atom and volumes by 1.6% on average. Its competing phases and elements may have used any of our builds. Put on one zero, their energies agreed within 0.13 meV per atom in nine of ten, but about one magnetic run in fifty ended in another state."}, "notes": ["A learned potential took the relaxation's first steps, and DFT finished it. No distortion of lower symmetry was looked for, except any that an order of spins or orbitals brings, so the crystal may be unstable against one.", "The values with spin–orbit coupling rest on a further run, with no atom moved. All the others leave it out.", "The hull is built from a list of measured and predicted phases of these elements, in the same method. Most of those were relaxed by a learned potential and then loosely by DFT, which in a few left the potential's cell as it was.", "In our tests the cohesive energies of 22 transition metals missed by 0.4 eV per atom on average, and a compound carries its elements' errors in proportion.", "The states at the Fermi level are averaged over about 0.1 eV.", "A label such as Pd1 counts that element's sites, in the structure's order.", "The formation energy is relative to fcc Pd (ferromagnetic in r²SCAN, unlike the real metal; the moments lower that metal by about 10 meV per Pd atom), fcc Au and trigonal Se.", "Our list of phases has no other structure of this formula, so none was compared."], "structure": {"cell": {"a": 10.627}, "sites": [["Pd", "4a", 0, 0, 0], ["Pd", "16e", 0.626, 0.626, 0.626], ["Au", "4c", 0.25, 0.25, 0.25], ["Se", "16e", 0.3882, 0.3882, 0.3882], ["Se", "16e", 0.8646, 0.8646, 0.8646]], "relaxed_in": "r²SCAN", "before_relaxation": {"source": "a calculated one from the Alexandria database", "space_group": "F-43m", "cell": {"a": 10.728}, "sites": [["Pd", "4a", 0, 0, 0], ["Pd", "16e", 0.6259, 0.6259, 0.6259], ["Au", "4c", 0.25, 0.25, 0.25], ["Se", "16e", 0.3889, 0.3889, 0.3889], ["Se", "16e", 0.8642, 0.8642, 0.8642]]}}, "values": {"formation_energy_eV_per_atom": -0.281, "energy_above_hull_meV_per_atom": 44, "cohesive_energy_eV_per_atom": 3.43, "band_gap_eV": 0.0, "states_at_fermi_level_per_eV_per_atom": 0.5, "unenhanced_sommerfeld_coefficient_mJ_per_K2_per_mol_of_atoms": 1.17, "density_g_per_cm3": 7.53, "volume_Å3_per_atom": 21.43, "magnetic_order": "none", "formation_energy_with_spin_orbit_eV_per_atom": -0.279, "band_gap_with_spin_orbit_eV": 0.0, "states_at_fermi_level_with_spin_orbit_per_eV_per_atom": 0.49, "dimensions_of_bonding": 3, "is_polar": false, "nearest_neighbours_Å": {"Pd–Se": 2.49, "Au–Se": 2.54}, "neighbours": {"Pd1": "4 Se at 2.49 Å [PdSe₄ tetrahedron]", "Pd2": "6 Se at 2.54 Å [PdSe₆ octahedron, angles 83 to 96°]", "Au": "4 Se at 2.54 Å [AuSe₄ tetrahedron]", "Se1": "3 Pd at 2.54 Å and 1 Au at 2.54 Å", "Se2": "4 Pd (1 at 2.49 and 3 at 2.54 Å)"}, "shortest_distances_of_other_pairs_Å": {"Pd–Pd": 3.73}, "lowest_mixture_of_other_formulas": [{"formula": "PdSe", "space_group": "P4_2/m", "share_of_atoms": 0.429, "formation_energy_eV_per_atom": -0.389, "structure_is_from": "the Materials Project"}, {"formula": "PdSe2", "space_group": "Pbca", "share_of_atoms": 0.429, "formation_energy_eV_per_atom": -0.325, "structure_is_from": "the Materials Project"}, {"formula": "AuSe", "space_group": "C2/m", "share_of_atoms": 0.143, "formation_energy_eV_per_atom": -0.132, "structure_is_from": "the Materials Project"}], "energy_above_that_mixture_meV_per_atom": 44}, "notes_on_the_results": {"notes": ["Through its 4 Se, Pd1 shares corners with 12 Pd (Pd–Se–Pd 122°). Through its 6 Se, Pd2 shares edges with 6 Pd, and corners with 3 Pd (Pd–Se–Pd 122°) and 3 Au. Through its 4 Se, Au shares corners with 12 Pd.", "No lower state came from starting with parallel or opposed spins. The first, coarse run had moments, which died in the relaxation."]}, "run_times": {"relaxation_and_ground_state": ["The learned potential PET-MAD, first guess at the structure, which DFT may not use (14 atoms): 12 s on 4 vCPUs (AMD EPYC).", "r²SCAN single point, 8 runs (14 atoms): from 12 s (5×5×5 k-mesh, light settings) to 37 s (5×5×5 k-mesh, spin-polarised, light settings) on 4 vCPUs (Intel Xeon), summing to 3.0 min.", "r²SCAN single point, 4 runs (spin-polarised, light settings): from 26 s (14 atoms, 5×5×5 k-mesh) to 54 s (28 atoms, 64 k-points) on 16 vCPUs (Intel Xeon), summing to 2.8 min.", "r²SCAN relaxation, 2 runs (14 atoms, 5×5×5 k-mesh, spin-polarised, 4 steps): 12 s each on 16 vCPUs (AMD EPYC).", "r²SCAN single point with band energies (14 atoms, 6×6×6 k-mesh, bands at 47 k-points): 29 s on 16 vCPUs (Intel Xeon).", "r²SCAN single point with density of states (14 atoms, 4×4×4 k-mesh, 8×8×8 k-mesh for the density of states): 52 s on 4 vCPUs (Intel Xeon).", "r²SCAN+SOC single point with density of states (14 atoms, 4×4×4 k-mesh, 8×8×8 k-mesh for the density of states): 33 s on 16 vCPUs (Intel Xeon).", "Together these used 84 vCPU-minutes."]}}